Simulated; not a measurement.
{"formula": "CaW2O6", "space_group": "Pmn2_1", "property": "relaxed structure and formation energy", "method": {"name": "r²SCAN", "program": "dft", "known_error": "On oxides and halides in our tests, it missed measured formation enthalpies by 0.07 eV per atom and volumes by 1% on average. Its competing phases and elements may have used any of our builds. Put on one zero, their energies agreed within 0.13 meV per atom in nine of ten, but about one magnetic run in fifty ended in another state."}, "notes": ["The values with spin–orbit coupling rest on a further run, with no atom moved. All the others leave it out.", "The hull is built from a list of measured and predicted phases of these elements, in the same method. Most of those were relaxed by a learned potential and then loosely by DFT, which in a few left the potential's cell as it was.", "In our tests the cohesive energies of 22 transition metals missed by 0.4 eV per atom on average, and a compound carries its elements' errors in proportion.", "The states at the Fermi level are averaged over about 0.1 eV.", "A label such as O1 counts that element's sites, in the structure's order.", "The formation energy is relative to fcc Ca, bcc W and O₂ molecules.", "Our list of phases has no other structure of this formula, so none was compared.", "The relaxed crystal is itself among the listed phases, one from the Materials Project."], "caution": "Some of these results are doubtful; see the notes after them.", "values": {"formation_energy_eV_per_atom": -2.548, "energy_above_hull_meV_per_atom": 70, "cohesive_energy_eV_per_atom": 6.44, "band_gap_eV": 0.0, "states_at_fermi_level_per_eV_per_atom": 0.23, "unenhanced_sommerfeld_coefficient_mJ_per_K2_per_mol_of_atoms": 0.55, "density_g_per_cm3": 7.4, "volume_Å3_per_atom": 12.57, "magnetic_order": "none", "formation_energy_with_spin_orbit_eV_per_atom": -2.539, "band_gap_with_spin_orbit_eV": 0.0, "states_at_fermi_level_with_spin_orbit_per_eV_per_atom": 0.24, "dimensions_of_bonding": 3, "is_polar": true, "nearest_neighbours_Å": {"W–O": 1.93, "Ca–O": 2.48}, "neighbours": {"Ca": "10 O at 2.48 to 2.93 Å [2 more O at 3.10 Å]", "W": "6 O (2 at 1.93 and 4 at 1.94 Å) [WO₆ octahedron]", "O1": "2 W at 1.94 Å (166° apart) and 2 Ca at 2.48 and 2.93 Å", "O2": "2 W at 1.93 Å (169° apart) and 2 Ca at 2.56 and 2.88 Å", "O3": "2 W at 1.93 and 1.94 Å (161° apart) and 1 Ca at 2.48 Å", "O4": "2 W at 1.94 Å (165° apart) and 2 Ca at 2.60 and 2.72 Å"}, "shortest_distances_of_other_pairs_Å": {"Ca–W": 3.23, "W–W": 3.82}, "lowest_mixture_of_other_formulas": [{"formula": "CaWO4", "space_group": "I4_1/a", "share_of_atoms": 0.667, "formation_energy_eV_per_atom": -2.876, "structure_is_from": "the Materials Project"}, {"formula": "WO2", "space_group": "Pnma", "share_of_atoms": 0.333, "formation_energy_eV_per_atom": -2.102, "structure_is_from": "the Materials Project"}], "energy_above_that_mixture_meV_per_atom": 70}, "structure": {"cell": {"a": 7.701, "b": 5.431, "c": 5.408}, "sites": [["Ca", "2a", 0, 0.2257, 0], ["W", "4b", 0.2499, 0.7481, 0.0007], ["O", "2a", 0, 0.256, 0.4584], ["O", "2a", 0, 0.7554, 0.0351], ["O", "4b", 0.2277, 0.4659, 0.7851], ["O", "4b", 0.2335, 0.9708, 0.7212]], "relaxed_in": "r²SCAN", "before_relaxation": {"source": "a calculated one from the Materials Project", "space_group": "P1", "cell": {"a": 5.519, "b": 5.583, "c": 7.817, "alpha": 89.79, "beta": 89.98, "gamma": 89.99}, "sites": [["Ca", "1a", 0, 0, 0], ["Ca", "1a", 0.5001, 0.4156, 0.4986], ["W", "1a", 0.4917, 0.9534, 0.7488], ["W", "1a", 0.4926, 0.9574, 0.2479], ["W", "1a", 0.9908, 0.4669, 0.2481], ["W", "1a", 0.993, 0.4628, 0.7479], ["O", "1a", 0.0659, 0.4747, 0.493], ["O", "1a", 0.1948, 0.757, 0.2072], ["O", "1a", 0.202, 0.76, 0.789], ["O", "1a", 0.2826, 0.2354, 0.222], ["O", "1a", 0.2874, 0.2301, 0.7784], ["O", "1a", 0.438, 0.9768, 0.5048], ["O", "1a", 0.5713, 0.9444, 0.994], ["O", "1a", 0.6818, 0.6727, 0.7079], ["O", "1a", 0.6895, 0.6728, 0.2889], ["O", "1a", 0.772, 0.171, 0.7244], ["O", "1a", 0.7746, 0.1798, 0.2789], ["O", "1a", 0.9411, 0.4432, 0.0047]]}}, "notes_on_the_results": {"notes": ["DFT reaches this structure both by itself and after a learned potential has taken the relaxation's first steps. No distortion of lower symmetry was looked for, except any that an order of spins or orbitals brings, so the crystal may be unstable against one.", "In r²SCAN+U the crystal comes out antiferromagnetic instead.", "The crystal's relaxation began in space group P1 with 18 atoms in the primitive cell, and ended within 0.03 Å of the higher symmetry of space group Pmn2_1.", "Through its 10 O, Ca shares faces with 4 W, edges with 4 W, and corners with 8 Ca. Through its 6 O, W shares faces with 2 Ca, edges with 2 Ca, and corners with 6 W (W–O–W 161 to 169°).", "No lower state came from starting with parallel or opposed spins."]}, "run_times": {"relaxation_and_ground_state": ["The learned potential PET-MAD, first guess at the structure, which DFT may not use (18 atoms): 14 s on 4 vCPUs (AMD EPYC).", "r²SCAN single point, 6 runs (18 atoms): from 16 s (108 k-points, light settings) to 65 s (108 k-points, spin-polarised, light settings) on 4 vCPUs (Intel Xeon), summing to 4.7 min.", "r²SCAN single point, 7 runs: from 19 s (18 atoms, 108 k-points, spin-polarised, light settings) to 61 s (18 atoms, 392 k-points) on 16 vCPUs (Intel Xeon), summing to 3.8 min.", "r²SCAN relaxation, 3 runs (18 atoms): from 69 s (192 k-points, 7 steps) to 81 s (64 k-points, spin-polarised, 5 steps) on 16 vCPUs (Intel Xeon), summing to 3.6 min.", "r²SCAN single point with band energies (18 atoms, 200 k-points, bands at 172 k-points): 38 s on 16 vCPUs (Intel Xeon).", "r²SCAN single point with density of states (18 atoms, 96 k-points, 768-point k-mesh for the density of states): 37 s on 16 vCPUs (Intel Xeon).", "r²SCAN+SOC single point with density of states (18 atoms, 96 k-points, 768-point k-mesh for the density of states): 3.3 min on 16 vCPUs (Intel Xeon).", "Together these used 3.5 vCPU-hours."]}}